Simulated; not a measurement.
{"step": "Rh(MeCp)(chd)* + O* → Rh(chd)* + cyclo[C(CH3)(O)CHCHCHCH]*", "abbreviations": {"MeCp": "methylcyclopentadienyl, C6H7", "chd": "1,3-cyclohexadiene, C6H8"}, "face": "Rh(111)", "about": "Part of a network of reactions for the thermal atomic layer deposition of Rh on itself. The slab was cut from the crystal at rev-vdW-DF2's lattice (a = 3.811 Å), and is 6.6 Å thick, with its lowest 50% of atoms held. In rev-vdW-DF2's tests of this slab with Cl, CO and an adatom, a finer k-mesh than the energies' moved an energy of adsorption by up to 0.01 eV (0.6%), a wider cell (where the site was the same) by 0.04 eV (2.1%), and more held layers by 0.06 eV (3.0%), where the percentages are of those energies' mean size. The clean slab has no moment in rev-vdW-DF2, but r²SCAN+rVV10 has a magnetic state that is 3 meV an atom lower, which isn't used.", "method": "Plane-wave PAW DFT in our DFT code. rev-vdW-DF2 made the structures and vibrations, from starts that learned potentials proposed, and r²SCAN+rVV10, optB88-vdW and RPBE are single points on those structures. optB88-vdW is close kin to rev-vdW-DF2, so their agreement shows little, and RPBE has no dispersion, so it binds large fragments too weakly. A star marks what is adsorbed. Each fragment is alone in its cell on a clean face, where a film that grows is crowded and rough. Energies are electronic, with no zero-point energy unless they say so. The slab is Rh100, with its lowest 50 atoms held, in a cell of 1.57 nm² by 27.5 Å, with a dipole correction. Its k-mesh is 2×2 shifted for structures and 3×3 for energies, which are extrapolated from a Gaussian smearing of 0.2 eV. Each energy had a search for lower electronic states. rev-vdW-DF2's also tested for a magnet, and the other methods have spin only where it found one. Wavenumbers are with the slab held still, so by the reduced mass the stretch of a bond to one of its atoms is too low, by up to about half where that atom is much the lighter. Reactants and products are each at their lowest found, and apart, from runs that aren't among those timed here. For a metal complex that any cycle doses, a whole silane, H2, O2, O3 and N2O, that is only among the forms in which it lands from the gas. Atoms count as bonded within 1.22 times the sum of their covalent radii plus 0.1 Å, and hollows of different stacking aren't told apart.", "search": "The learned potential PET-MAD began 64 scans, and refined the lowest. Another learned potential climbed from 32 copies of the lowest tops. DFT tried 4 of the lowest paths, and a lower one may exist. Moves between sites and conformers are taken to be faster than the step. One calculator jumped between all these structures, which is the likely cause of any warning on its trajectory's energy.", "known_errors": ["Against 15 barriers of small molecules on Ru, Rh, Ir and NiAl, derived from measurements (three are those of functionals that match molecular beams, one of them RPBE), the mean absolute error was 0.41 eV (46% of the mean size) in rev-vdW-DF2, 0.50 (55%) in r²SCAN+rVV10, 0.35 (39%) in optB88-vdW and 0.16 (18%) in RPBE. On average rev-vdW-DF2 put the 7 from the gas 0.56 eV (77%) too low, the 5 splittings on the surface 0.29 eV (31%) too low and the 3 recombinations 0.28 eV (22%) too high. In rev-vdW-DF2, 29 differences between them of over 0.2 eV (0.87 on average) were 58% off, and 86% had the right sign. So rev-vdW-DF2 missed our pass mark (0.2 eV and 25%, with differences under 50% off and 85% right in sign). RPBE met it. Trends between faces are barely tested. No measured case had a halogen, a precursor or a large ligand, or was on Mo or a silicide.", "In all 26 whole reactions that were checked against tabulated enthalpies (of metal halides, carbonyls and RuO₄), all four methods put the way from the gaseous precursor to the film too far uphill, by a mean 1.6 to 1.9 eV a molecule (47% to 57% of the mean size). Their spread doesn't show this error, and how it's shared among the steps is unknown.", "A random 162 steps were searched again on PET-MAD alone, about three times as hard and from another seed. In rev-vdW-DF2 its top was over 0.1 eV lower (about 14% of a typical barrier) in 24, and that much higher in 11. Only 10 of the lower ones were converged saddles that lead to the products, and those were at most 0.5 eV lower.", "As a test of the program alone, VASP made r²SCAN+rVV10 single points on the same structures for 1099 steps of smaller fragments without spin. Its barriers differed from our DFT code's by a mean 0.004 eV (0.6% of their mean size), and by at most 0.03."], "outcome": "On the lowest proposed path DFT couldn't converge this step's saddle, so the barrier is only an estimate, which may be too high or too low. The top is no stationary point: DFT relaxed it with its reacting coordinates held where PET-MAD's path was highest, and with springs on any other bond within the adsorbate that was about to part. ", "reaction_energy_eV": {"rev-vdW-DF2": -1.17, "r²SCAN+rVV10": -1.21, "optB88-vdW": -1.19, "RPBE": -0.84, "range": "0.37 eV, 34% of their mean size (0.04 eV without RPBE)", "signs": "agree"}, "in_rev-vdW-DF2": {"apart": {"Rh(MeCp)(chd)*": "C to 1 Rh (×4)", "O*": "O to 3 Rh", "Rh(chd)*": "Rh to 3 Rh", "cyclo[C(CH3)(O)CHCHCHCH]*": "O to 1 Rh; C to 1 Rh (×4)"}, "at_the_top": {"bonds_to_the_slab_Å": {"C6–Rh(s)": [2.21], "C7–Rh(s)": [2.27], "C9–Rh(s)": [2.21], "C13–Rh(s)": [2.16], "O29–Rh(s)": [2.0, 2.0, 2.02]}, "own_bonds_Å": {"C2–C6": 1.5, "C6–C7": 1.43, "Rh1–C9": 2.16, "C7–C9": 1.47, "Rh1–C11": 2.19, "C9–C11": 1.47, "C6–C13": 1.49, "C11–C13": 1.46, "Rh1–C15": 2.13, "Rh1–C17": 2.13, "C15–C17": 1.43, "Rh1–C19": 2.12, "C17–C19": 1.43, "C19–C21": 1.51, "C21–C24": 1.54, "Rh1–C27": 2.11, "C15–C27": 1.44, "C24–C27": 1.51}, "bader_charge_e": -0.62, "bader_charges_e": {"Rh1": 0.4, "C2": 0.03, "C6": -0.06, "C7": -0.11, "C9": -0.23, "C11": -0.18, "C13": -0.1, "C15": -0.08, "C17": -0.08, "C19": -0.06, "C21": 0.05, "C24": 0.04, "C27": -0.05, "O29": -0.78}, "work_function_eV": {"clean": 5.42, "with_it": 4.0}, "d_band_centre_of_the_bonded_atoms_when_clean_eV": -1.77, "largest_move_of_a_slab_atom_Å": 0.23, "wavenumbers_cm-1": "20 25 42 52 64 77 91 96 130 148 190 228 240 280 307 332 335 361 376 385 398 406 469 478 506 552 560 583 612 714 752 770 779 803 807 815 830 836 857 861 885 913 924 926 971 981 990 991 994 1001 1053 1095 1123 1134 1162 1182 1215 1243 1254 1260 1269 1302 1321 1354 1383 1391 1403 1408 1413 1423 1435 1440 2877 2889 2896 2908 2921 2940 2943 2967 3005 3028 3037 3045 3079 3092 3093", "structure_Å": "Rh1 0.00 0.00 4.20; C2 -1.52 -3.67 3.01; H3 -1.27 -3.58 4.09; H4 -2.61 -3.81 2.91; H5 -1.02 -4.58 2.63; C6 -1.05 -2.44 2.29; C7 -1.75 -1.19 2.26; H8 -2.78 -1.06 2.61; C9 -0.78 -0.09 2.19; H10 -1.05 0.98 2.17; C11 0.56 -0.68 2.20; H12 1.53 -0.15 2.12; C13 0.41 -2.14 2.18; H14 1.15 -2.80 2.63; C15 1.04 0.66 5.94; H16 1.49 -0.03 6.66; C17 -0.32 1.05 6.03; H18 -0.98 0.67 6.81; C19 -0.81 1.82 4.92; H20 -1.90 1.95 4.84; C21 0.03 2.91 4.29; H22 -0.38 3.17 3.30; H23 -0.06 3.83 4.90; C24 1.51 2.47 4.16; H25 1.81 2.46 3.10; H26 2.19 3.18 4.66; C27 1.72 1.09 4.74; H28 2.69 0.63 4.53; O29 -4.56 -0.62 1.32; Rh(s) -1.82 -2.19 0.23; Rh(s) -0.53 0.20 0.01; Rh(s) 0.86 -2.21 0.07; Rh(s) -5.92 0.18 0.09; Rh(s) -4.55 -2.19 0.08; Rh(s) -3.24 0.19 0.04"}}, "notes": ["Rh(MeCp)(chd)* is taken as it lands from the gas, with no full bond from its Rh to the slab. A form with one may be much lower, and may be the one in which it lands on another face.", "Whatever has over nine atoms other than H is in a wider cell than the rest. Each energy is taken against its own cell's clean slab."], "run_times": ["a search for a fragment's poses with the learned potential PET-MAD (128 atoms): 1,132 s on 16 vCPUs (AMD EPYC).", "a search for a step's saddles with the learned potential PET-MAD (129 atoms): 7,340 s on 16 vCPUs (AMD EPYC).", "rev-vdW-DF2 search for a saddle and its ends in our DFT code, with the learned potential PET-MAD choosing the steps (129 atoms): 8,300 s on 16 vCPUs (AMD EPYC).", "rev-vdW-DF2 relaxation of a slab in our DFT code (100 atoms): 59 s on 16 vCPUs (AMD EPYC).", "rev-vdW-DF2 single point on a slab in our DFT code, with a search for lower electronic states, 3 runs (100 to 129 atoms): 39 to 1,099 s each on 16 vCPUs (AMD EPYC).", "r²SCAN+rVV10 single point on a slab in our DFT code, with a search for lower electronic states, 2 runs (100 to 129 atoms): 298 to 457 s each on 16 vCPUs (AMD EPYC).", "optB88-vdW single point on a slab in our DFT code, with a search for lower electronic states, 2 runs (100 to 129 atoms): 86 to 832 s each on 16 vCPUs (AMD EPYC, Intel Xeon).", "RPBE single point on a slab in our DFT code, with a search for lower electronic states, 2 runs (100 to 129 atoms): 68 to 114 s each on 16 vCPUs (AMD EPYC).", "searches for saddles and their ends with a learned potential, and not DFT (129 atoms): 12 s on one shared H100.", "rev-vdW-DF2 force constants of an adsorbate by finite differences in our DFT code, 5 runs (129 atoms): 1,413 to 5,915 s each on 16 vCPUs (AMD EPYC, Intel Xeon)."]}